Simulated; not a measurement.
{"formula": "HfAg", "space_group": "P4/nmm", "property": "plasma frequency and Fermi velocity", "method": {"name": "r²SCAN", "program": "The DFT code and BoltzTraP2 26.3.1", "known_error": "In our tests on 28 metals, its plasma frequencies missed the measured ones by 13% in the median and were mostly too high, most of all in the magnets Fe and FeSn, at 1.7 and 2.6 times the measured."}, "notes": ["BoltzTraP2 interpolated the bands from 252 irreducible k-points. The sums over the Fermi surface are at 300 K, without spin–orbit coupling. The plasma frequency is Drude's, unscreened. All electrons are taken to have one mean free path λ, which isn't calculated. Correlations that make electrons heavier are left out."], "structure": {"origin_choice": 2, "cell": {"a": 3.423, "c": 6.592}, "sites": [["Hf", "2c", 0.25, 0.25, 0.1415], ["Ag", "2c", 0.25, 0.25, 0.6145]], "relaxed_in": "r²SCAN", "starting_structure": "a calculated one from the Materials Project"}, "values": {"plasma_frequency_eV": 4.38, "rms_fermi_velocity_1e5_m_per_s": 5.15, "resistivity_times_mean_free_path_1e-16_ohm_m2": 13.9, "lowest_plasma_frequency_eV": 3.74, "highest_plasma_frequency_eV": 4.67, "resistivity_times_mean_free_path_along_best_axis_1e-16_ohm_m2": 12.2, "resistivity_times_mean_free_path_along_worst_axis_1e-16_ohm_m2": 19.2}, "ground_state": {"method": "r²SCAN", "program": "dft", "energy_above_hull_meV_per_atom": 0, "magnetic_order": "none"}, "notes_on_the_results": {"notes": ["The plasma frequency is 4.67 eV in the ab plane and 3.74 along c, with a root mean square of 4.38.", "The resistivity times λ is 12.2 × 10⁻¹⁶ Ω m² in the ab plane and 19.2 along c, with a harmonic mean of 13.9."]}, "run_times": {"this_property": ["r²SCAN single point with band energies, 3 runs (4 atoms, 512 k-points): from 5 s (bands at 105 k-points) to 22 s (bands at 252 k-points) on 4 vCPUs, summing to 47 s.", "BoltzTraP2, band interpolation and Boltzmann transport, 2 runs (4 atoms, 3 bands): 5 s (105 irreducible k-points) and 6 s (252 irreducible k-points) on 4 vCPUs (Intel Xeon).", "Together these used 3.9 vCPU-minutes."]}}